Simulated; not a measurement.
{"formula": "Ca3MgO4", "space_group": "Cmmm", "property": "electronic permittivity and Born charges", "method": {"name": "HSE06 perturbation theory, with the ions held, on the structure from r²SCAN", "program": "dft", "known_error": "In our tests of HSE06 on 19 crystals without moments, the electronic permittivity was typically 2% from the measured one, and at worst 35% too low."}, "notes": ["The indices and the reflectance, at normal incidence, hold well below the gap and above the vibrations, and the polarisability is by Clausius and Mossotti's relation. A single permittivity is a mean over directions, and the single index and the reflectance follow from the mean electronic permittivity. The principal indices are listed lowest first, and the birefringence is their spread.", "Tensors have x along a and y in the plane of a and b, and a Born tensor is that of the atom at its site's listed position, with a row for each direction of the field. An element's sites are numbered in the structure's order.", "The structure's stability wasn't tested in HSE06.", "The remaining notes are on the crystal's structure and ground state.", "The gap in r²SCAN is typically 20 to 30% too narrow, by our tests."], "values": {"electronic_permittivity": 3.33, "refractive_index": 1.83, "principal_refractive_indices": [1.824, 1.825, 1.827], "birefringence": 0.002, "reflectance_below_the_gap": 0.085, "electronic_polarisability_Å3_per_formula_unit": 10.6, "electronic_permittivity_tensor": [[3.33, 0, 0], [0, 3.33, 0], [0, 0, 3.34]], "born_charges_e": [{"site": "Ca1", "mean": 2.29, "tensor": [[2.27, 0, 0], [0, 2.31, 0], [0, 0, 2.29]]}, {"site": "Ca2", "mean": 2.29, "tensor": [[2.3, 0, 0], [0, 2.27, 0], [0, 0, 2.3]]}, {"site": "Mg", "mean": 2.15, "tensor": [[2.16, 0, 0], [0, 2.16, 0], [0, 0, 2.12]]}, {"site": "O1", "mean": -2.24, "tensor": [[-2.2, 0, 0], [0, -2.33, 0], [0, 0, -2.2]]}, {"site": "O2", "mean": -2.27, "tensor": [[-2.32, 0, 0], [0, -2.18, 0], [0, 0, -2.31]]}]}, "structure": {"cell": {"a": 6.602, "b": 9.329, "c": 3.302}, "sites": [["Ca", "2a", 0, 0, 0], ["Ca", "4f", 0.25, 0.25, 0.5], ["Mg", "2b", 0.5, 0, 0], ["O", "4h", 0.2641, 0, 0.5], ["O", "4i", 0, 0.2577, 0]], "relaxed_in": "r²SCAN", "starting_structure": "a calculated one from the Alexandria database"}, "ground_state": {"method": "r²SCAN", "program": "dft", "energy_above_hull_meV_per_atom": 85, "magnetic_order": "none"}, "run_times": {"this_property": ["HSE06 single point (8 atoms, 32 k-points): 7 s on 16 vCPUs (AMD EPYC).", "HSE06 DFPT permittivity and Born charges with their ground state (8 atoms, 32 k-points, 128-point k-mesh for the field's response in a reduced basis, 600-point k-mesh for the sum of the electric susceptibility, 36-point k-mesh for the exact exchange in that response): 11 min on 16 vCPUs (AMD EPYC).", "Together these used 3.0 vCPU-hours."]}}